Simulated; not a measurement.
{"formula": "Mg2NF", "space_group": "I4_1/amd", "property": "point defect", "of": {"defect": "O on F's site"}, "method": {"name": "HSE06 supercell at one k-point, with the atoms held where r²SCAN left them after a search in PBEsol, and corrected for its size", "program": "VASP 6.6.1, with our DFT code for the band gap and the permittivities, and pydefect 0.10.1 for the correction", "known_error": "Only two deep acceptors' levels were checked, which were 0.06 and 0.13 eV deeper than measured; it binds localised holes less deeply than our study in r²SCAN, by up to 2 eV in the widest gaps."}, "notes": ["Charges from +1 to −1 were calculated, in a supercell of 72 atoms whose images lie 10.1 Å apart. There, at one mean-value k-point, away from Γ, VASP relaxed nine defect structures with PBEsol, and then, with r²SCAN, the best at each charge that the defect held. A relaxation stops, often at its first step in the second functional, once it is predicted to gain under 4 meV more in the first or 8 meV in the second, and that gain is counted. One that runs out of steps may have up to 50 meV left. The size correction (after Kumagai and Oba) uses a static permittivity of 9.0 to 12.5 by axis.", "Only the nearest neighbours are listed, so longer bonds may be left out.", "The remaining notes are on the crystal's structure and ground state.", "The gap in r²SCAN is typically 20 to 30% too narrow, by our tests."], "caution": "Some of these results are doubtful; see the notes after them.", "structure": {"origin_choice": 2, "cell": {"a": 4.173, "c": 10.054}, "sites": [["Mg", "8e", 0, 0.25, 0.0874], ["N", "4a", 0, 0.75, 0.125], ["F", "4b", 0, 0.25, 0.375]], "relaxed_in": "r²SCAN", "starting_structure": "a calculated one from the Materials Project"}, "values": {"host_band_gap_eV": 3.6, "stable_charges": [0, -1], "further_charges_may_be_stable": true, "transition_levels": [{"charges": "0/-1", "above_valence_band_eV": null, "below_conduction_band_eV": null}]}, "ground_state": {"method": "r²SCAN", "program": "our DFT code", "energy_above_hull_meV_per_atom": 4, "magnetic_order": "none"}, "notes_on_the_results": {"notes": ["VASP then ran HSE06 on two of the defect's structures and on the perfect cell, with the atoms held. Those are the states that were stable in r²SCAN or might become so, and the hybrid hasn't tested any other charge. The valence-band top is the perfect cell's highest level, moved by r²SCAN's step from its k-point to the true top, and the gap of 3.6 eV is HSE06's by our DFT code.", "As the Fermi level rises through the gap, the defect's charge goes from 0 to −1. (0/−1) isn't settled: at a charge of 0, the study in r²SCAN, with self-interaction taken out, traps its hole, and the hybrid binds it less than that study does, and by under 0.6 eV if at all, on a structure from that study. It isn't known whether the defect can turn positive.", "Counting from the valence-band top, the study from r²SCAN's energies, in the same gap, has (0/−1) at 1.04 eV. That study's energy at a charge of 0 isn't plain r²SCAN's, whose self-interaction tends to spread a carrier. The trapped hole's energy is taken from its orbital, as calculated in the same structure without that carrier.", "At a charge of −1, it has 5 Mg at 2.01 to 2.31 Å, where F had 4 Mg at 2.12 Å, and lies 0.3 Å off the site.", "With self-interaction taken out, the study in r²SCAN traps a hole 1.04 eV from the valence-band top, at a charge of 0. Methods can differ by half an eV or more on such a carrier, even on one structure.", "These further numbers aren't settled. A state at a charge of 0 isn't counted, since a carrier is bound less than in r²SCAN with its self-interaction taken out. If it is counted, then by HSE06's own states, at 0 and −1, (0/−1) lies 0.60 eV above the valence-band top.", "No starting structure put a second hole into the first one's distortion, so a state with two may lie lower than any here, which would deepen its level or add one.", "HSE06 often makes so wide a gap too narrow, by a few tenths of an eV or, in the widest, by over 2 eV, so levels may lie further from one edge or both than is given, and one just inside the true gap may be missed."]}, "run_times": {"this_property": ["Our DFT code, r²SCAN single point (8 atoms, 128 k-points): 5 s on 4 vCPUs (AMD EPYC).", "Our DFT code, HSE06 single point with band energies (8 atoms, 147 k-points, bands at 2 k-points): 20 s on 16 vCPUs (AMD EPYC).", "Our DFT code, r²SCAN single point with band energies (8 atoms, 243 k-points, bands at 4 k-points): 4 s on 4 vCPUs (AMD EPYC).", "Our DFT code, r²SCAN DFPT Γ-point phonons, permittivity and Born charges with their ground state (8 atoms, 200 k-points, further k-points of its own for the field's response): 12 s on 16 vCPUs (AMD EPYC).", "pydefect, finite-size charge corrections, 20 runs: 2 to 5 s each on 4 vCPUs, summing to 61 s.", "Its runs, timed or not, include those on the perfect crystal, and the semilocal search for the defect's structures."]}}